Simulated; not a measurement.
{"formula": "NdNiSb2", "space_group": "P4/nmm", "property": "Mössbauer parameters", "of": {"nucleus": "121Sb"}, "method": {"name": "r²SCAN", "program": "our DFT code", "known_error": "In our tests its isomer shifts missed 16 measured ones by 0.5 mm/s on average, and its quadrupole couplings missed 83 measured ones of various elements, three of them Sb's, by 10% in the median."}, "notes": ["The parameters are for atoms at rest. Velocities are for the γ ray of 37.13 keV. The coupling is eQVzz, for the ground level's tabulated quadrupole moment Q of −543 mb (Stone, IAEA, INDC(NDS)-0833, 2021). A site's number counts its element's sites in the structure's order.", "The isomer shift is against InSb, from the density at the nucleus by a straight line that is fitted to the measured shifts of 16 sites. In our tests that line put InSb itself at +0.47 mm/s, and not at zero. How well it ranks similar crystals hasn't been tested. Any hyperfine field from the 4f moments of Nd is left out.", "Spin–orbit coupling is left out, which can move the gradients at and beside Sb. In our tests it moved some heavy elements' by next to nothing, and Bi's in Bi₂Se₃ by over half.", "The remaining notes are on the crystal's structure and ground state.", "Nd is calculated as trivalent, with its 4f electrons held in the core, so their moment and levels are left out. Its PAW file is pslibrary's, regenerated with an added f projector that was set by agreement with VASP.", "The ground state's values with spin–orbit coupling are our DFT code's without it, plus the changes that VASP finds in r²SCAN, since our DFT code can't add it with our PAW files that hold 4f electrons in the core."], "structure": {"origin_choice": 2, "cell": {"a": 4.384, "c": 9.819}, "sites": [["Nd", "2c", 0.25, 0.25, 0.2423], ["Ni", "2a", 0.75, 0.25, 0], ["Sb", "2b", 0.75, 0.25, 0.5], ["Sb", "2c", 0.25, 0.25, 0.8712]], "relaxed_in": "r²SCAN", "starting_structure": "a calculated one from the Materials Project"}, "values": {"sites": {"Sb1": {"isomer_shift_mm_per_s": -1.19, "quadrupole_coupling_mm_per_s": 16.05, "Vzz_1e21_V_per_m2": -36.6, "asymmetry": 0, "Vzz_axis": "along c"}, "Sb2": {"isomer_shift_mm_per_s": 1.64, "quadrupole_coupling_mm_per_s": -1.89, "Vzz_1e21_V_per_m2": 4.32, "asymmetry": 0, "Vzz_axis": "along c"}}, "mean_isomer_shift_mm_per_s": 0.23}, "ground_state": {"method": "r²SCAN", "program": "our DFT code", "energy_above_hull_meV_per_atom": 44, "magnetic_order_without_4f_moments": "none"}, "notes_on_the_results": {"notes": ["By Löwdin's projections, Sb1's valence shell holds 1.68 s and 3.41 p electrons, of which the p orbital along the axis of Vzz holds 1.39 electrons, and the two across it 1.01 each on average; Sb2's valence shell holds 1.57 s and 3.76 p electrons, of which the p orbital along the axis of Vzz holds 1.25 electrons, and the two across it 1.26 each on average. These counts move charge from anions to cations, so they compare only between sites with like neighbours, and to about 0.03 electron. In our tests such counts followed large changes of a gradient, but not always those of about 10%. In a few test crystals an s electron was worth about −19 mm/s of shift, and a p electron +1."]}, "run_times": {"this_property": ["Our DFT code, r²SCAN single point with electric field gradients (8 atoms, 2,028 k-points): 13 s on 16 vCPUs (AMD EPYC).", "Our DFT code, r²SCAN single point with electric field gradients (8 atoms, 968 k-points): 34 s on 4 vCPUs (AMD EPYC).", "Our DFT code, r²SCAN single point (8 atoms, 486 k-points): 25 s on 4 vCPUs (AMD EPYC).", "Together these used 7.4 vCPU-minutes."]}}